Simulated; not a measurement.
{"material": "amorphous Ta₀.₆Ge₀.₄O₂.₃ on Ge₇Sn", "family": "amorphous insulators on silicon, germanium and other cubic channels", "design": {"channel": "Ge7Sn", "host": "Ta", "guest": "Ge", "share": 0.4, "nitrogen": 0}, "what": "one periodic stack of amorphous Ta₀.₆Ge₀.₄O₂.₃ and Ge₇Sn(001), with two interfaces", "formula": "Sn12Ta24Ge92O108", "method": "A stack is periodic, with two abrupt interfaces on Ge₇Sn(001), and has no native oxide, interlayer, hydrogen or fixed charge. The insulator has just enough extra anions to take the electrons of the faces' cut bonds. The channel is an unstrained, ordered cell of eight atoms, and not a random alloy. The insulator was melted and quenched between the faces by the learned potential PET-MAD, with every mass set to 25 u, under restraints that keep the channel whole, its back bonds free of anions, the anions apart and the film unpolarised. Then r²SCAN relaxed it for up to about eight steps at one k-point, with the channel's inner planes held, and lined up the two sides by the potentials at their atoms. The insulator's edges are medians over 6 cells of the glass alone, which PET-MAD quenched and r²SCAN relaxed. They are from PBE0 with 1/ε∞ of exact exchange, in one snapshot of PET-MAD's zero-point and 300 K vibrations. The channel's edges are HSE06's at r²SCAN's lattice, with the valence edge raised as spin–orbit coupling raises r²SCAN's. The code is our DFT code, but for the channel's lattice and spin–orbit shift and the glass's ε∞, which are VASP's.", "check_against_measurements": {"summary": "This method failed its check, against internal photoemission from one group on 12 channels and photoemission from seven groups on silicon. Between channels, a change in the insulator's conduction edge over the channel's valence edge was 0.68 eV off (root mean square), where 0.5 was allowed and predicting no change gives 0.70. A change of insulator was 0.69 eV off for electrons, against 0.64, and 0.87 for holes, against 0.92. Without silica, both were about twice as far off as predicting no change. Against internal photoemission, the conduction edges of insulators other than silica lay 0.5 eV too low on silicon, on average, and 0.5 eV too high on germanium. Barriers for holes were 0.7 eV too high on average, and Al₂O₃'s and HfO₂'s on silicon 0.9 to 2.3 eV too high. Nine of the alloy channels weren't compared, SiGe among them. The channel's gap, which the barrier for electrons subtracts, is unchecked, as are the density, the permittivity and the bonds.", "properties": {}}, "caveats": ["The potential feels no long-range field, and it sets where the ions near the interface end up, and so the interface's dipole. Melting eight pairs again in r²SCAN moved their mean barriers by up to 0.7 eV, and the standard errors leave that out.", "A stack has a gap if r²SCAN gives it over 0.3 eV at its one k-point. The others are averaged in, and the mean is unsound if they are the majority.", "By our own rule, a cell is partly crystallised if its cations' strongest Bragg peak is over half a perfect crystal's. Glassy ones have 0.15 to 0.4 of it, and some lie between.", "The hybrid's gaps of these glasses can miss those of real films by about 2 eV either way. Silica's is 9.9 eV against a measured 8.9 (Afanas'ev and Stesmans, 2000)."], "caution": "Some of these results are doubtful; see the notes after them.", "this_stack": {"electron_barrier_ev": 2.125, "hole_barrier_ev": 4.114, "r2scan_gap_at_one_k_point_ev": 0.401}, "mean_of_all_stacks": {"electron_barrier_ev": 2.188, "hole_barrier_ev": 4.051, "percent_with_a_gap": 90.0}, "partly_crystallised": false, "strongest_bragg_peak_of_the_cations": 0.255, "mean_atom_of_the_channel_faces": {"bonds_to_insulator_anions": 2.312, "bonds_to_insulator_cations": 0.0, "bonds_along_the_face": 0.0, "share_with_under_four_bonds": 0.062}, "largest_force_left_ev_angstrom": 0.105, "quench_ps": 14.1, "structure_from_learned_potential": {"lattice_angstrom": [[11.592, 0.0, 0.0], [0.0, 11.592, 0.0], [0.0, 0.0, 34.792]], "sites_fractional": [["Ge", 0.0565, 0.0193, 0.4264], ["Ge", 0.2233, 0.2534, 0.4156], ["Ge", 0.9785, 0.4729, 0.4167], ["Ge", 0.279, 0.8151, 0.4169], ["Ge", 0.4534, 0.0337, 0.4443], ["Ge", 0.7672, 0.2802, 0.418], ["Ge", 0.5318, 0.4921, 0.4244], ["Ge", 0.694, 0.7402, 0.4212], ["Ge", 0.1063, 0.3683, 0.3713], ["Sn", 0.3881, 0.1331, 0.3799], ["Ge", 0.1339, 0.8961, 0.3738], ["Sn", 0.3566, 0.6463, 0.373], ["Ge", 0.635, 0.386, 0.3726], ["Sn", 0.8752, 0.1078, 0.3844], ["Ge", 0.5934, 0.8894, 0.3787], ["Sn", 0.871, 0.6442, 0.3832], ["Ge", 0.9902, 0.2385, 0.3333], ["Ge", 0.2586, 0.0087, 0.3327], ["Ge", 0.0071, 0.7595, 0.3361], ["Ge", 0.238, 0.4929, 0.3335], ["Ge", 0.51, 0.2593, 0.3339], ["Ge", 0.7409, 0.9882, 0.3367], ["Ge", 0.5102, 0.7553, 0.3321], ["Ge", 0.7578, 0.5117, 0.3336], ["Ge", 0.125, 0.125, 0.2929], ["Ge", 0.375, 0.375, 0.2929], ["Ge", 0.125, 0.625, 0.2929], ["Ge", 0.375, 0.875, 0.2929], ["Ge", 0.625, 0.125, 0.2929], ["Ge", 0.875, 0.375, 0.2929], ["Ge", 0.625, 0.625, 0.2929], ["Ge", 0.875, 0.875, 0.2929], ["Ge", 0.0041, 0.9959, 0.2526], ["Ge", 0.2459, 0.2541, 0.2526], ["Ge", 0.0041, 0.4959, 0.2526], ["Ge", 0.2459, 0.7541, 0.2526], ["Ge", 0.5041, 0.9959, 0.2526], ["Ge", 0.7459, 0.2541, 0.2526], ["Ge", 0.5041, 0.4959, 0.2526], ["Ge", 0.7459, 0.7541, 0.2526], ["Ge", 0.125, 0.375, 0.2096], ["Sn", 0.375, 0.125, 0.2096], ["Ge", 0.125, 0.875, 0.2096], ["Sn", 0.375, 0.625, 0.2096], ["Ge", 0.625, 0.375, 0.2096], ["Sn", 0.875, 0.125, 0.2096], ["Ge", 0.625, 0.875, 0.2096], ["Sn", 0.875, 0.625, 0.2096], ["Ge", 0.0041, 0.2541, 0.1666], ["Ge", 0.2459, 0.9959, 0.1666], ["Ge", 0.0041, 0.7541, 0.1666], ["Ge", 0.2459, 0.4959, 0.1666], ["Ge", 0.5041, 0.2541, 0.1666], ["Ge", 0.7459, 0.9959, 0.1666], ["Ge", 0.5041, 0.7541, 0.1666], ["Ge", 0.7459, 0.4959, 0.1666], ["Ge", 0.125, 0.125, 0.1263], ["Ge", 0.375, 0.375, 0.1263], ["Ge", 0.125, 0.625, 0.1263], ["Ge", 0.375, 0.875, 0.1263], ["Ge", 0.625, 0.125, 0.1263], ["Ge", 0.875, 0.375, 0.1263], ["Ge", 0.625, 0.625, 0.1263], ["Ge", 0.875, 0.875, 0.1263], ["Ge", 0.9915, 0.0113, 0.0831], ["Ge", 0.2619, 0.2444, 0.0864], ["Ge", 0.005, 0.4984, 0.0854], ["Ge", 0.2413, 0.7575, 0.0831], ["Ge", 0.5048, 0.991, 0.085], ["Ge", 0.7497, 0.2521, 0.0859], ["Ge", 0.4949, 0.5035, 0.0885], ["Ge", 0.7546, 0.7451, 0.0874], ["Ge", 0.1675, 0.4041, 0.0525], ["Sn", 0.389, 0.1238, 0.0349], ["Ge", 0.1203, 0.8926, 0.0405], ["Sn", 0.3373, 0.5893, 0.0427], ["Ge", 0.6259, 0.3877, 0.0507], ["Sn", 0.8776, 0.1528, 0.033], ["Ge", 0.6186, 0.8493, 0.0477], ["Sn", 0.881, 0.6288, 0.0388], ["Ge", 0.1147, 0.3, 0.9931], ["Ge", 0.2073, 0.0198, 0.9858], ["Ge", 0.9616, 0.8056, 0.9972], ["Ge", 0.1873, 0.5797, 0.9708], ["Ge", 0.539, 0.2732, 0.9996], ["Ge", 0.7229, 0.9886, 0.0061], ["Ge", 0.5098, 0.7032, 0.006], ["Ge", 0.7202, 0.5147, 0.0026], ["O", 0.1433, 0.8144, 0.7435], ["Ge", 0.0322, 0.911, 0.754], ["Ta", 0.2509, 0.2666, 0.8646], ["O", 0.4895, 0.4547, 0.8927], ["Ge", 0.1384, 0.8107, 0.49], ["Ta", 0.0856, 0.8426, 0.8486], ["Ge", 0.7872, 0.5238, 0.707], ["O", 0.3746, 0.9378, 0.7208], ["O", 0.8047, 0.9182, 0.9072], ["O", 0.6889, 0.4638, 0.5844], ["O", 0.194, 0.3949, 0.959], ["O", 0.3204, 0.5719, 0.9433], ["O", 0.7606, 0.754, 0.6283], ["O", 0.1774, 0.8859, 0.6743], ["O", 0.9267, 0.09, 0.6695], ["O", 0.0745, 0.5177, 0.4539], ["Ge", 0.5245, 0.6737, 0.5424], ["Ta", 0.2019, 0.659, 0.7706], ["Ta", 0.3647, 0.4216, 0.9271], ["O", 0.7967, 0.6596, 0.7268], ["O", 0.9905, 0.3734, 0.8044], ["Ta", 0.5949, 0.2982, 0.7165], ["Ta", 0.7961, 0.2812, 0.9418], ["Ta", 0.3703, 0.0931, 0.7396], ["O", 0.538, 0.5339, 0.5245], ["O", 0.03, 0.9237, 0.8036], ["Ge", 0.5573, 0.2635, 0.4807], ["Ge", 0.9801, 0.3635, 0.6608], ["Ta", 0.8742, 0.4222, 0.8431], ["O", 0.983, 0.7955, 0.946], ["O", 0.4925, 0.8685, 0.8276], ["O", 0.9472, 0.7498, 0.8551], ["O", 0.8113, 0.677, 0.9113], ["O", 0.1304, 0.0657, 0.6305], ["O", 0.3456, 0.9209, 0.4478], ["O", 0.8712, 0.38, 0.4376], ["Ta", 0.7111, 0.8716, 0.5882], ["O", 0.8674, 0.1292, 0.9356], ["O", 0.0243, 0.7484, 0.516], ["O", 0.5626, 0.6086, 0.6374], ["O", 0.8105, 0.2605, 0.8311], ["O", 0.3517, 0.2628, 0.9065], ["Ge", 0.7271, 0.7938, 0.8962], ["O", 0.0657, 0.5718, 0.7555], ["O", 0.3405, 0.7399, 0.755], ["O", 0.3928, 0.7525, 0.6672], ["O", 0.6548, 0.6975, 0.5685], ["O", 0.1394, 0.1435, 0.4388], ["O", 0.2561, 0.3573, 0.452], ["Ta", 0.3251, 0.372, 0.767], ["O", 0.5897, 0.8201, 0.9146], ["O", 0.0366, 0.8562, 0.6054], ["O", 0.278, 0.1161, 0.8495], ["O", 0.2638, 0.1146, 0.6961], ["Ta", 0.7739, 0.0777, 0.6644], ["Ge", 0.5361, 0.7597, 0.6535], ["O", 0.6866, 0.2259, 0.4579], ["O", 0.7324, 0.796, 0.468], ["O", 0.8981, 0.8639, 0.7369], ["O", 0.5635, 0.8573, 0.6173], ["O", 0.5074, 0.3943, 0.462], ["O", 0.6156, 0.6126, 0.9827], ["O", 0.0929, 0.2625, 0.8812], ["O", 0.2699, 0.5413, 0.5076], ["Ta", 0.9935, 0.7401, 0.5696], ["Ge", 0.6071, 0.3798, 0.8746], ["Ta", 0.3762, 0.9814, 0.8421], ["O", 0.4446, 0.7941, 0.9713], ["Ta", 0.4638, 0.4744, 0.6371], ["O", 0.8909, 0.3518, 0.8982], ["O", 0.7012, 0.2165, 0.6805], ["O", 0.4472, 0.9943, 0.8917], ["O", 0.4788, 0.3611, 0.7529], ["Ge", 0.6233, 0.8662, 0.4941], ["O", 0.2519, 0.8325, 0.5221], ["O", 0.9971, 0.3142, 0.9582], ["O", 0.5094, 0.3628, 0.6704], ["O", 0.3095, 0.3427, 0.822], ["O", 0.4631, 0.4052, 0.589], ["O", 0.6753, 0.0344, 0.8216], ["O", 0.4028, 0.6844, 0.5723], ["O", 0.604, 0.9974, 0.9694], ["O", 0.4547, 0.3672, 0.969], ["O", 0.9891, 0.5156, 0.8727], ["O", 0.9007, 0.6103, 0.5853], ["O", 0.2533, 0.4059, 0.7183], ["O", 0.3407, 0.996, 0.9611], ["O", 0.6737, 0.2821, 0.9058], ["O", 0.0624, 0.0419, 0.7318], ["Ta", 0.0618, 0.3974, 0.9124], ["O", 0.6806, 0.2301, 0.761], ["Ge", 0.6361, 0.8842, 0.8187], ["O", 0.2037, 0.7218, 0.4527], ["O", 0.5657, 0.2803, 0.8371], ["O", 0.3836, 0.5513, 0.4242], ["Ta", 0.9802, 0.6746, 0.9023], ["O", 0.7166, 0.4646, 0.856], ["O", 0.2513, 0.8885, 0.846], ["O", 0.8489, 0.5335, 0.8018], ["O", 0.2062, 0.1756, 0.9916], ["O", 0.1255, 0.7442, 0.8934], ["O", 0.6093, 0.6173, 0.4365], ["O", 0.5811, 0.9732, 0.4622], ["Ge", 0.2738, 0.7626, 0.5666], ["O", 0.8555, 0.9209, 0.9843], ["Ta", 0.2389, 0.5189, 0.4597], ["Ta", 0.292, 0.8051, 0.707], ["O", 0.8551, 0.8332, 0.565], ["Ta", 0.1086, 0.1077, 0.6839], ["O", 0.6666, 0.4452, 0.719], ["O", 0.7916, 0.5316, 0.6566], ["O", 0.6691, 0.8482, 0.771], ["O", 0.9004, 0.4368, 0.7247], ["O", 0.7161, 0.79, 0.8458], ["Ta", 0.7538, 0.6019, 0.6092], ["O", 0.7808, 0.4326, 0.9645], ["O", 0.4999, 0.1578, 0.7179], ["O", 0.4496, 0.1574, 0.4765], ["Ge", 0.2041, 0.5077, 0.6857], ["O", 0.0747, 0.9321, 0.4688], ["O", 0.076, 0.4869, 0.6619], ["O", 0.7469, 0.0143, 0.6148], ["O", 0.2815, 0.8785, 0.599], ["O", 0.0571, 0.5573, 0.9382], ["O", 0.6551, 0.9235, 0.5395], ["O", 0.279, 0.2159, 0.761], ["O", 0.6749, 0.2324, 0.9779], ["Ta", 0.4866, 0.9246, 0.9412], ["Ta", 0.9403, 0.9815, 0.9291], ["O", 0.6173, 0.7683, 0.6949], ["O", 0.148, 0.7144, 0.8161], ["O", 0.2159, 0.6435, 0.7055], ["O", 0.7291, 0.9643, 0.6977], ["O", 0.5108, 0.7685, 0.5041], ["O", 0.2204, 0.4322, 0.8907], ["O", 0.2888, 0.5275, 0.7826], ["O", 0.0798, 0.0099, 0.958], ["O", 0.0249, 0.9645, 0.8836], ["O", 0.0801, 0.2638, 0.6842], ["O", 0.4105, 0.0491, 0.7912], ["Ge", 0.9581, 0.4822, 0.7704], ["Ta", 0.7451, 0.8167, 0.7263], ["O", 0.5888, 0.2905, 0.5297], ["Ge", 0.1605, 0.9191, 0.6255], ["O", 0.3144, 0.5061, 0.6489], ["Ta", 0.6805, 0.1939, 0.8124], ["Ge", 0.5758, 0.4196, 0.5542], ["O", 0.1505, 0.6814, 0.5771]]}, "structure_after_r2scan": {"lattice_angstrom": [[11.592, 0.0, 0.0], [0.0, 11.592, 0.0], [0.0, 0.0, 34.792]], "sites_fractional": [["Ge", 0.0497, 0.0218, 0.4236], ["Ge", 0.2125, 0.2572, 0.4161], ["Ge", 0.9686, 0.4748, 0.4161], ["Ge", 0.2701, 0.8122, 0.4148], ["Ge", 0.4398, 0.0311, 0.4416], ["Ge", 0.7592, 0.2838, 0.4171], ["Ge", 0.5233, 0.4917, 0.423], ["Ge", 0.6848, 0.7411, 0.4196], ["Ge", 0.0982, 0.3711, 0.3712], ["Sn", 0.3764, 0.1418, 0.3796], ["Ge", 0.1286, 0.8977, 0.3723], ["Sn", 0.3566, 0.6471, 0.3723], ["Ge", 0.6292, 0.3888, 0.3716], ["Sn", 0.8686, 0.112, 0.3835], ["Ge", 0.5855, 0.894, 0.3781], ["Sn", 0.8648, 0.6474, 0.3829], ["Ge", 0.9892, 0.2378, 0.3324], ["Ge", 0.2577, 0.0086, 0.3322], ["Ge", 0.0047, 0.7581, 0.335], ["Ge", 0.2361, 0.4923, 0.3337], ["Ge", 0.5085, 0.2578, 0.3332], ["Ge", 0.7386, 0.9853, 0.3357], ["Ge", 0.511, 0.7556, 0.3316], ["Ge", 0.7563, 0.5114, 0.3329], ["Ge", 0.125, 0.125, 0.2929], ["Ge", 0.375, 0.375, 0.2929], ["Ge", 0.125, 0.625, 0.2929], ["Ge", 0.375, 0.875, 0.2929], ["Ge", 0.625, 0.125, 0.2929], ["Ge", 0.875, 0.375, 0.2929], ["Ge", 0.625, 0.625, 0.2929], ["Ge", 0.875, 0.875, 0.2929], ["Ge", 0.0041, 0.9959, 0.2526], ["Ge", 0.2459, 0.2541, 0.2526], ["Ge", 0.0041, 0.4959, 0.2526], ["Ge", 0.2459, 0.7541, 0.2526], ["Ge", 0.5041, 0.9959, 0.2526], ["Ge", 0.7459, 0.2541, 0.2526], ["Ge", 0.5041, 0.4959, 0.2526], ["Ge", 0.7459, 0.7541, 0.2526], ["Ge", 0.125, 0.375, 0.2096], ["Sn", 0.375, 0.125, 0.2096], ["Ge", 0.125, 0.875, 0.2096], ["Sn", 0.375, 0.625, 0.2096], ["Ge", 0.625, 0.375, 0.2096], ["Sn", 0.875, 0.125, 0.2096], ["Ge", 0.625, 0.875, 0.2096], ["Sn", 0.875, 0.625, 0.2096], ["Ge", 0.0041, 0.2541, 0.1666], ["Ge", 0.2459, 0.9959, 0.1666], ["Ge", 0.0041, 0.7541, 0.1666], ["Ge", 0.2459, 0.4959, 0.1666], ["Ge", 0.5041, 0.2541, 0.1666], ["Ge", 0.7459, 0.9959, 0.1666], ["Ge", 0.5041, 0.7541, 0.1666], ["Ge", 0.7459, 0.4959, 0.1666], ["Ge", 0.125, 0.125, 0.1263], ["Ge", 0.375, 0.375, 0.1263], ["Ge", 0.125, 0.625, 0.1263], ["Ge", 0.375, 0.875, 0.1263], ["Ge", 0.625, 0.125, 0.1263], ["Ge", 0.875, 0.375, 0.1263], ["Ge", 0.625, 0.625, 0.1263], ["Ge", 0.875, 0.875, 0.1263], ["Ge", 0.9936, 0.0059, 0.0828], ["Ge", 0.263, 0.2422, 0.0861], ["Ge", 0.0051, 0.4992, 0.0853], ["Ge", 0.2372, 0.7581, 0.0835], ["Ge", 0.5034, 0.9928, 0.0853], ["Ge", 0.749, 0.2528, 0.0859], ["Ge", 0.4945, 0.5023, 0.0886], ["Ge", 0.7541, 0.7446, 0.0869], ["Ge", 0.1655, 0.4001, 0.0525], ["Sn", 0.3794, 0.1106, 0.0349], ["Ge", 0.121, 0.8908, 0.0386], ["Sn", 0.3319, 0.5866, 0.0443], ["Ge", 0.6207, 0.3828, 0.0505], ["Sn", 0.8809, 0.1507, 0.0343], ["Ge", 0.615, 0.8485, 0.048], ["Sn", 0.8769, 0.6244, 0.0373], ["Ge", 0.0949, 0.294, 0.9937], ["Ge", 0.2087, 0.0236, 0.9857], ["Ge", 0.9597, 0.8026, 0.9972], ["Ge", 0.1772, 0.5693, 0.9706], ["Ge", 0.5312, 0.2624, 0.0018], ["Ge", 0.719, 0.9876, 0.006], ["Ge", 0.5033, 0.7003, 0.0068], ["Ge", 0.7125, 0.5103, 0.0035], ["O", 0.1216, 0.805, 0.7412], ["Ge", 0.0149, 0.9049, 0.7533], ["Ta", 0.238, 0.2632, 0.864], ["O", 0.4818, 0.4452, 0.8934], ["Ge", 0.1227, 0.81, 0.4867], ["Ta", 0.0738, 0.8418, 0.849], ["Ge", 0.7729, 0.5139, 0.7038], ["O", 0.3488, 0.9307, 0.7195], ["O", 0.8003, 0.915, 0.9069], ["O", 0.6705, 0.4555, 0.5818], ["O", 0.1768, 0.3952, 0.9596], ["O", 0.3126, 0.562, 0.9437], ["O", 0.7421, 0.743, 0.6261], ["O", 0.1541, 0.8812, 0.6721], ["O", 0.9097, 0.0799, 0.667], ["O", 0.0665, 0.519, 0.453], ["Ge", 0.5073, 0.666, 0.5395], ["Ta", 0.1805, 0.6528, 0.7692], ["Ta", 0.3584, 0.412, 0.9284], ["O", 0.785, 0.6505, 0.7228], ["O", 0.9788, 0.3677, 0.8028], ["Ta", 0.5768, 0.29, 0.7145], ["Ta", 0.7884, 0.2781, 0.9429], ["Ta", 0.3516, 0.0862, 0.7381], ["O", 0.5205, 0.5261, 0.522], ["O", 0.0216, 0.9226, 0.8025], ["Ge", 0.5476, 0.2574, 0.4778], ["Ge", 0.9671, 0.3501, 0.6551], ["Ta", 0.8623, 0.4123, 0.8425], ["O", 0.9739, 0.7878, 0.9455], ["O", 0.4772, 0.8603, 0.8244], ["O", 0.9366, 0.7489, 0.8541], ["O", 0.801, 0.6736, 0.9094], ["O", 0.1141, 0.0551, 0.6271], ["O", 0.3316, 0.9186, 0.4464], ["O", 0.8641, 0.3799, 0.4377], ["Ta", 0.6919, 0.8634, 0.5864], ["O", 0.8629, 0.125, 0.9374], ["O", 0.007, 0.7484, 0.5127], ["O", 0.5434, 0.597, 0.6359], ["O", 0.7977, 0.2529, 0.8293], ["O", 0.34, 0.2576, 0.9058], ["Ge", 0.7199, 0.7934, 0.895], ["O", 0.0448, 0.567, 0.7538], ["O", 0.3197, 0.73, 0.7517], ["O", 0.3753, 0.7462, 0.6656], ["O", 0.6362, 0.6886, 0.5665], ["O", 0.1335, 0.1423, 0.4385], ["O", 0.2464, 0.3567, 0.454], ["Ta", 0.3059, 0.3658, 0.765], ["O", 0.5826, 0.816, 0.9131], ["O", 0.0175, 0.8444, 0.6029], ["O", 0.2698, 0.1132, 0.8488], ["O", 0.2458, 0.1079, 0.6937], ["Ta", 0.7563, 0.0682, 0.6625], ["Ge", 0.5195, 0.7476, 0.652], ["O", 0.6786, 0.2214, 0.4559], ["O", 0.7201, 0.7929, 0.4676], ["O", 0.8793, 0.8572, 0.7381], ["O", 0.5461, 0.8469, 0.6162], ["O", 0.5016, 0.3903, 0.4599], ["O", 0.6082, 0.6084, 0.984], ["O", 0.0801, 0.2594, 0.8795], ["O", 0.259, 0.5481, 0.507], ["Ta", 0.9749, 0.7313, 0.5658], ["Ge", 0.5981, 0.3692, 0.8749], ["Ta", 0.3658, 0.9766, 0.8414], ["O", 0.4414, 0.7908, 0.9711], ["Ta", 0.4443, 0.4633, 0.6343], ["O", 0.8794, 0.3462, 0.8968], ["O", 0.6825, 0.2056, 0.6794], ["O", 0.443, 0.9881, 0.889], ["O", 0.4592, 0.3569, 0.75], ["Ge", 0.6069, 0.8605, 0.4921], ["O", 0.233, 0.83, 0.5204], ["O", 0.9803, 0.317, 0.9571], ["O", 0.4907, 0.3528, 0.6681], ["O", 0.2944, 0.3371, 0.8201], ["O", 0.4453, 0.3958, 0.586], ["O", 0.6604, 0.026, 0.8183], ["O", 0.3856, 0.6775, 0.5695], ["O", 0.5969, 0.9925, 0.9688], ["O", 0.4463, 0.3566, 0.97], ["O", 0.9775, 0.5109, 0.8716], ["O", 0.8826, 0.6008, 0.5813], ["O", 0.2323, 0.3994, 0.7162], ["O", 0.3296, 0.9864, 0.9557], ["O", 0.6653, 0.2747, 0.9066], ["O", 0.0451, 0.0327, 0.7291], ["Ta", 0.0508, 0.3954, 0.9115], ["O", 0.6596, 0.2281, 0.7598], ["Ge", 0.6214, 0.8761, 0.8168], ["O", 0.1911, 0.7211, 0.4506], ["O", 0.5551, 0.2696, 0.8377], ["O", 0.3739, 0.5488, 0.4242], ["Ta", 0.9694, 0.6703, 0.9015], ["O", 0.7048, 0.4551, 0.855], ["O", 0.2411, 0.8841, 0.8457], ["O", 0.8317, 0.5239, 0.8007], ["O", 0.1873, 0.1784, 0.9827], ["O", 0.1155, 0.7393, 0.8918], ["O", 0.6024, 0.616, 0.435], ["O", 0.566, 0.9703, 0.4615], ["Ge", 0.2551, 0.7518, 0.5631], ["O", 0.8514, 0.9168, 0.9845], ["Ta", 0.2303, 0.5189, 0.4592], ["Ta", 0.2708, 0.7963, 0.7044], ["O", 0.8358, 0.8252, 0.5634], ["Ta", 0.0922, 0.0951, 0.6806], ["O", 0.6506, 0.4367, 0.7154], ["O", 0.7782, 0.5203, 0.6533], ["O", 0.6518, 0.8345, 0.7692], ["O", 0.883, 0.4268, 0.7233], ["O", 0.7071, 0.7896, 0.8445], ["Ta", 0.7376, 0.5919, 0.6062], ["O", 0.7696, 0.4301, 0.964], ["O", 0.4815, 0.1489, 0.7159], ["O", 0.4376, 0.1547, 0.4744], ["Ge", 0.185, 0.4994, 0.6828], ["O", 0.0595, 0.9312, 0.4658], ["O", 0.0576, 0.476, 0.6583], ["O", 0.7274, 0.0057, 0.613], ["O", 0.2631, 0.8638, 0.5975], ["O", 0.0446, 0.5541, 0.9369], ["O", 0.634, 0.9152, 0.5384], ["O", 0.2597, 0.2095, 0.7589], ["O", 0.6698, 0.2281, 0.9788], ["Ta", 0.4798, 0.9204, 0.9405], ["Ta", 0.9355, 0.9782, 0.9306], ["O", 0.5997, 0.7567, 0.6936], ["O", 0.1343, 0.7114, 0.8146], ["O", 0.1927, 0.6368, 0.7013], ["O", 0.7147, 0.9521, 0.6953], ["O", 0.4945, 0.7612, 0.5014], ["O", 0.2104, 0.4259, 0.8909], ["O", 0.2682, 0.5206, 0.7806], ["O", 0.0736, 0.9969, 0.9599], ["O", 0.0189, 0.9619, 0.8839], ["O", 0.0638, 0.2527, 0.6796], ["O", 0.3964, 0.0442, 0.7891], ["Ge", 0.9393, 0.4741, 0.7688], ["Ta", 0.7291, 0.8062, 0.7246], ["O", 0.577, 0.2833, 0.5272], ["Ge", 0.1412, 0.9077, 0.6225], ["O", 0.295, 0.4967, 0.646], ["Ta", 0.6673, 0.186, 0.8109], ["Ge", 0.558, 0.4112, 0.5515], ["O", 0.1312, 0.6711, 0.5733]]}, "definitions": "The barrier for holes is the channel's valence edge less the insulator's, and that for electrons is the insulator's conduction edge less the channel's. By our own rule, the glass's valence edge passes over one filled level for every 20 anions, which in oxides usually puts it 0.2 to 0.7 eV under the highest, and with nitrogen can put it further. Its conduction edge passes over up to as many empty levels that are spread over fewer than ten atoms.", "notes_on_the_results": {"caveats": ["The channel has next to no gap in this calculation, and any that the real one has would lower the barrier for electrons."]}, "run_times": ["r²SCAN and HSE06 on the channel's crystal in our DFT code (8 atoms): 55 s on 16 vCPUs (Intel Xeon).", "melt, quench and vibrations of the glass with PET-MAD, 6 runs (99 atoms): 1,919 to 2,270 s each on 4 vCPUs (AMD EPYC).", "r²SCAN relaxation of the glass in our DFT code, 6 runs (99 atoms): 188 to 647 s each on 16 vCPUs (AMD EPYC, Intel Xeon).", "levels of the glass in our DFT code, once with HSE06 and twice with dielectric-dependent PBE0, 6 runs (99 atoms): 262 to 554 s each on 16 vCPUs (AMD EPYC, Intel Xeon).", "melt and quench of the insulator on the channel with PET-MAD, 10 runs (236 atoms): 943 to 2,029 s each on 16 vCPUs (AMD EPYC).", "r²SCAN relaxation of the stack in our DFT code, 10 runs (236 atoms): 318 to 1,312 s each on 16 vCPUs (AMD EPYC, Intel Xeon)."]}